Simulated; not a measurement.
{"formula": "CsSmGeSe4", "space_group": "P2_12_12_1", "property": "the gap and the moments in a hybrid functional", "method": {"name": "a hybrid functional, starting from the crystal as relaxed in r²SCAN+rVV10", "program": "dft", "settings": {"hybrid": "PBE0"}, "run_in": "PBE0", "as_run": ["The DFT code calculated the crystal as relaxed in r²SCAN+rVV10, with no atom moved, in PBE0, which has 25% exact exchange at every range, with the rest of exchange and correlation from PBE."], "in_general": "Bands and any moments are made self-consistent in the hybrid from the ground state's magnetic order, with atoms held and without spin–orbit coupling. The less a crystal screens, the more exact exchange it needs. In our tests against 125 nonmagnetic solids' measured gaps, HSE06 was mostly nearer where PBE0 gave under 5 eV, which averaged 0.5 too wide. PBE0 was nearer above. Beyond 6.5 eV both fell short. The DFT code gives the levels and the moments, and our own scripts find the band edges among them.", "caveats": ["The 4f electrons of Sm are held in the core, so these bands lack their levels, some of which may really lie inside a gap.", "Our PAW files hold the 4f electrons of Sm in the core, as those of a trivalent ion, so its 4f moments and levels are left out unless a method treats that shell by name."]}, "notes": ["The DFT code calculated the crystal as relaxed in r²SCAN+rVV10, with no atom moved, in PBE0, which has 25% exact exchange at every range, with the rest of exchange and correlation from PBE.", "The 4f electrons of Sm are held in the core, so these bands lack their levels, some of which may really lie inside a gap."], "structure": {"cell": {"a": 6.713, "b": 7.075, "c": 18.255}, "sites": [["Cs", "4a", -0.0012, 0.0085, 0.0304], ["Sm", "4a", 0.2066, 0.5165, 0.7265], ["Ge", "4a", 0.2113, 0.0186, 0.336], ["Se", "4a", 0.0541, 0.7385, 0.8568], ["Se", "4a", 0.0636, 0.5154, 0.0867], ["Se", "4a", 0.0953, 0.2574, 0.8498], ["Se", "4a", 0.1037, 0.0812, 0.2161]], "relaxed_in": "r²SCAN+rVV10", "starting_structure": "a measured one from the Crystallography Open Database"}, "values": {"band_gap_by_PBE0_in_eV": 3.26}, "notes_on_the_results": {"notes": ["Band gap (PBE0): 3.26 eV, indirect, from Γ to the zone-boundary point k = (0.5, 0, 0). The least direct gap is 3.31 eV, at Γ. r²SCAN+rVV10's own gap is 2.05 eV, and its least direct gap is 2.10 eV. Here k is in the reciprocal axes of the conventional cell."]}, "run_times": {"this_calculation": ["PBE0 single point with band energies (28 atoms, 12 k-points, bands at 7 k-points): 9.3 min on 32 vCPUs (AMD EPYC)."]}}